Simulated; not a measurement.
{"formula": "Ru2ZrGe", "space_group": "Fm-3m", "property": "band gap under pressure", "method": {"name": "r²SCAN, from cells of slightly less and more volume with the shape and atoms relaxed, at 0 K", "program": "dft", "known_error": "In our tests of r²SCAN on nine mostly stiff crystals without moments, the gap's dE/d ln V was on average 1.0 eV from the measured one and its dE/dP 7 meV per GPa, though a soft crystal's error per GPa can be many times that."}, "notes": ["The remaining notes are on the crystal's structure and ground state.", "In an intermetallic compound, boride, carbide or silicide of a transition metal, the gap in r²SCAN can be too wide as well as too narrow."], "caution": "Some of these results are doubtful; see the notes after them.", "values": {"gap_slope_with_pressure_meV_per_GPa": 3.8, "gap_slope_with_log_volume_eV": -0.85, "least_direct_gap_slope_with_log_volume_eV": -1.02, "hydrostatic_bulk_modulus_GPa": 223}, "structure": {"cell": {"a": 6.245}, "sites": [["Ru", "8c", 0.25, 0.25, 0.25], ["Zr", "4a", 0, 0, 0], ["Ge", "4b", 0.5, 0.5, 0.5]], "relaxed_in": "r²SCAN", "starting_structure": "a calculated one from the Materials Project"}, "ground_state": {"method": "r²SCAN", "program": "dft", "energy_above_hull_meV_per_atom": 0, "band_gap_eV": 0.12, "magnetic_order": "none"}, "notes_on_the_results": {"notes": ["With 1% less and more volume (steps of 0.01 in ln V), and the shape and atoms relaxed, the pressure changes by +2.28 and −2.17 GPa, which is a bulk modulus of 223 GPa.", "The r²SCAN gap changes by +9 meV when squeezed and by −9 meV when stretched, so dE/d ln V is −0.85 eV and dE/dP is 3.8 meV per GPa.", "The least direct gap changes by +10 meV when squeezed and by −10 meV when stretched, so its dE/d ln V is −1.02 eV and its dE/dP is 4.6 meV per GPa.", "A slope of under 1 eV in the volume is within the method's error, so even its sign is unsure."]}, "run_times": {"this_property": ["r²SCAN relaxation in a fixed cell, 3 runs (4 atoms, 9×9×9 k-mesh, 1 step): 5 s each on 4 vCPUs (AMD EPYC), summing to 15 s.", "r²SCAN single point with band energies, 2 runs (4 atoms, 7×7×7 k-mesh, bands at 73 k-points): 5 s each on 4 vCPUs (AMD EPYC).", "Together these used 1.7 vCPU-minutes."]}}